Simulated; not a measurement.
{"formula": "WRu6Al5", "space_group": "Cmmm", "property": "surface energy and work function", "of": {"face": "(0 2 1)", "termination": "half a plane of Al, with Ru at 0.37 Å, Al at 0.72 Å, Ru at 1.09 Å, Al at 1.45 Å, Ru at 1.83 Å and W at 2.18 Å beneath it as cut"}, "method": {"name": "r²SCAN on a slab", "program": "dft", "known_error": "In our r²SCAN tests, work functions were 0.2 eV too low on average and up to 0.7 (37 faces of 16 crystals), and five elements' mean surface energies within 21% of measurement; compounds' are untested."}, "notes": ["The surface stress is rough: in our test on one face of a metal, it went from 0.8 to 1.9 N/m with the mesh and the thickness.", "The cut leaves half of one plane on each side, and a face that ends in a whole plane can have very different values.", "The cut breaks 32.3 Ru–Al (2.58 to 2.61 Å), 18.8 Ru–Ru (2.99 to 3.02 Å), 16.1 Al–Al (2.98 to 3.01 Å), 5.4 W–Ru (2.60 Å) and 2.7 W–Al (3.01 Å) bonds per nm², for the two new faces together.", "The slab is bare and stoichiometric. A learned potential (PET-OMat) chose its cut and starting positions, from which r²SCAN relaxed it. A reconstruction may have been missed, and no other thickness was tried.", "The values leave out spin–orbit coupling."], "values": {"surface_energy_J_per_m2": 3.01, "work_function_eV": 4.61, "tensile_surface_stress_averaged_over_directions_N_per_m": 2.6, "outer_atoms_move_out_from_slab_middle_A": {"Al": -0.17}}, "structure": {"cell": {"a": 4.251, "b": 12.709, "c": 6.013}, "sites": [["W", "2a", 0, 0, 0], ["Ru", "4l", 0, 0.5, 0.2513], ["Ru", "8n", 0, 0.1666, 0.2513], ["Al", "2d", 0, 0, 0.5], ["Al", "4i", 0, 0.332, 0], ["Al", "4j", 0, 0.3344, 0.5]], "relaxed_in": "r²SCAN", "starting_structure": "a calculated one from the Alexandria database", "slab": {"atoms": 72, "thickness_A": 13.1, "surface_cell": {"a": 4.25, "b": 17.5, "gamma": 90.0}}}, "ground_state": {"method": "r²SCAN", "program": "dft", "energy_above_hull_meV_per_atom": 0, "magnetic_order": "none"}, "notes_on_the_results": {"notes": ["Another cut of this face gives 2.99 J/m², as the mean of its two sides.", "Another cut of this face gives 2.97 J/m², as the mean of its two sides."]}, "run_times": {"this_property": ["The learned potential PET-OMat, first guess at the structure, which DFT may not use (12 atoms): 6 s on 4 vCPUs (AMD EPYC).", "The learned potential PET-OMat, screening and relaxations of candidate slabs, 3 runs (at most 112 atoms): from 38 s (1 face) to 3.0 min (14 faces) on 16 vCPUs (AMD EPYC), summing to 4.5 min.", "r²SCAN relaxation in a fixed cell, 6 runs (cell with vacuum): from 11 s (24 atoms, 54 k-points, 4 steps) to 5.2 min (72 atoms, 20 k-points, 6 steps) on 16 vCPUs, summing to 10 min.", "r²SCAN single point, 12 runs: from 16 s (24 atoms, 715 k-points) to 4.4 min (72 atoms, 42 k-points, cell with vacuum) on 16 vCPUs, summing to 17 min.", "Together these used 8.6 vCPU-hours.", "These runs were for 6 cuts of its faces together."]}}